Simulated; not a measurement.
{"formula": "Ca3IrZn3", "space_group": "C2/m", "property": "optical response and colour of a metal", "method": {"name": "r²SCAN", "program": "dft", "known_error": "In our tests on 21 metals, its reflectance near 633 nm missed the measured one by 4 percentage points in the median, but by 19 to 28 in copper, TiN and AuAl₂, and in an earlier test by 38 in VN."}, "notes": ["The spectrum is that of independent particles, without local fields or spin–orbit coupling. The free electrons' damping isn't calculated, but taken as 0.1 eV. The transitions between bands are smeared by 0.1 eV, and their lifetimes, which would smooth peaks and dips, are left out.", "A reflectance is a flat surface's at normal incidence, and the colour is that of its mirror reflection in daylight. They and ε are means over polarisations. The film is free-standing and has that mean ε, and the sunlight is AM1.5G. The sphere is far smaller than the wavelength, and a value for a range is a mean over photon energy.", "The lowest plasmon is taken as the first energy at which ε₁ rises through zero with an ε₂ under 2, or under 5 if that zero is sharp. The strongest peak of energy loss can lie far higher. Over 8 eV ε₁ often grazes zero, so the plasmon can be many eV wide, and another zero could have counted. Its energy hasn't been tested against measurement."], "structure": {"cell": {"a": 10.743, "b": 4.18, "c": 15.233, "beta": 106.45}, "sites": [["Ca", "4i", 0.0225, 0, 0.3885], ["Ca", "4i", 0.1118, 0, 0.9223], ["Ca", "4i", 0.2544, 0, 0.246], ["Ir", "4i", 0.277, 0, 0.6214], ["Zn", "4i", 0.3229, 0, 0.4635], ["Zn", "4i", 0.4046, 0, 0.9227], ["Zn", "4i", 0.4512, 0, 0.7676]], "relaxed_in": "r²SCAN", "starting_structure": "a calculated one from the Alexandria database"}, "values": {"unscreened_plasma_energy_of_free_electrons_eV": 2.98, "least_unscreened_plasma_energy_over_polarisations_eV": 2.27, "polarisation_of_plasmon_and_onset": "in the direction in which the crystal conducts best", "lowest_plasmon_eV": 11.37, "interband_onset_eV": null, "reflectance_percent": {"450 nm": 54, "550 nm": 54, "633 nm": 58, "650 nm": 59}, "permittivity_at_633_nm": {"ε1": -6.5, "ε2": 14}, "interband_ε2": {"0.5 eV": 83, "0.75 eV": 39, "1 eV": 27, "1.25 eV": 23, "1.5 eV": 17, "2 eV": 13, "3 eV": 7.2, "5 eV": 3.6}, "plasmonic_quality_−ε1/ε2_at_633_nm": 0.46, "colour_CIELAB": {"L*": 79, "a*": 1, "b*": 1, "C*": 2}, "sunlight_absorbed_by_an_opaque_piece_percent": 39, "daylight_through_a_10_nm_film_percent": 34, "width_of_hyperbolic_range_eV": 0.0, "absorption_of_a_small_sphere_in_water_um2_per_um3": {"400 to 700 nm": 26, "700 to 1350 nm": 6.5}, "mean_interband_ε2_from_800_to_2500_nm": 33}, "ground_state": {"method": "r²SCAN", "program": "dft", "energy_above_hull_meV_per_atom": 33, "magnetic_order": "none"}, "notes_on_the_results": {"notes": ["The free electrons' plasma energy is 2.98 eV (3.5 along b, 3.1 at 7° from c and 2.3 nearly perpendicular to the bc plane). The plasmon is given for light polarised in the direction in which the crystal conducts best. That polarisation's ε₁ first rises through zero at 5.64 eV, but with an ε₂ of 3.2 that is too damped to count as a plasmon. With such a loss a zero counts only if its width is under a fifth of its energy, and this one's width is more than that energy. The lowest zero that is sharp, or has little loss, is the plasmon at 11.37 eV.", "For light polarised in the direction in which the crystal conducts best, the ε₂ of the transitions between bands is already over 1 at 0.3 eV, the lowest energy that is looked at, so no onset is given. A clear window, in which it stays under 1 just above the plasmon, is looked for only where the plasmon lies under 5 eV.", "At 633 nm, by axis, ε is −9.1 + 15i nearly perpendicular to the ab plane, −7.8 + 14i along b and −2.6 + 12i at 6° from a. Depending on the polarisation, the reflectance runs from 51 to 63%, a contrast of 11 points by the unrounded values.", "The absorption of a small sphere of it in water has no strong, clear peak between 0.5 and 5 eV, but rises to 103 μm² per μm³ by 5 eV. The sphere's plasmon needs ε₁ near −3.5 and a small ε₂.", "From 5.65 eV to 5.86 eV, ε₁ is negative for one polarisation and positive for another, and that is the widest of several such stretches. But to count as hyperbolic it has to be larger in size than ε₂ in both, and no such range is 0.05 eV wide. Within that stretch it comes nearest at 5.76 eV, where ε is −1.2 + 3.2i nearly perpendicular to the ab plane and 0.07 + 3.4i along b."]}, "run_times": {"this_property": ["r²SCAN single point with independent-particle optics (14 atoms, 225 k-points, 217 bands, k·p interpolation between the k-points): 97 s on 16 vCPUs (AMD EPYC)."]}}